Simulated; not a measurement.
{"formula": "Be3Al2Si6O18", "space_group": "P6/mcc", "property": "the elastic constants, and the bulk, shear and Young's moduli", "method": {"name": "small strains, starting from the crystal as relaxed in vdW-DF3-opt2", "program": "VASP 6.6.1", "run_in": "vdW-DF3-opt2", "as_run": ["VASP strained the relaxed crystal, in vdW-DF3-opt2."], "in_general": "The cell is strained slightly along each independent direction, its atoms are relaxed, and the elastic constants are read from the stresses, in the ground state's own method and magnetic order. The moduli are Hill's means for a dense polycrystal at 0 K. They say how a perfect crystal gives at first, and nothing of when it yields or breaks. Our DFT code, VASP or ABINIT gives the forces and stresses, and our own scripts fit the constants to them. Outside our DFT code they also relax the atoms, and they correct VASP's stress for its cutoff."}, "notes": ["VASP strained the relaxed crystal, in vdW-DF3-opt2."], "values": {"bulk_modulus_in_GPa": 175, "shear_modulus_in_GPa": 73, "Young's_modulus_in_GPa": 191}, "structure": {"cell": {"a": 9.269, "c": 9.247}, "sites": [["Be", "6f", 0.5, 0, 0.25], ["Al", "4c", "1/3", "2/3", 0.25], ["Si", "12l", 0.1158, 0.3882, 0], ["O", "12l", 0.0737, 0.7634, 0], ["O", "24m", 0.1452, 0.4993, 0.1457]], "relaxed_in": "vdW-DF3-opt2", "starting_structure": "a measured one from the Crystallography Open Database"}, "notes_on_the_results": {"notes": ["Elastic constants in GPa (atoms relaxed under strains of about 1%, x along a and y in the plane of a and b): C₁₁ = 292, C₁₂ = 126, C₁₃ = 118, C₃₃ = 269, C₄₄ = 60.3.", "A polycrystal, by Hill's mean: bulk modulus 175 GPa, shear modulus 72.6 GPa, Young's modulus 191 GPa, Poisson's ratio 0.32."]}, "run_times": {"this_calculation": ["The learned potential PET-OMat, finite-difference Hessian to precondition DFT's relaxation, 5 runs (58 atoms): 10 to 21 s each on 4 vCPUs (AMD EPYC), summing to 75 s.", "VASP, vdW-DF3-opt2 relaxation in a fixed cell for the elastic constants, 5 runs (58 atoms, 4×4×4 k-mesh): from 6.1 min (1 step) to 28 min (3 steps) on 32 vCPUs, summing to 82 min.", "Together these used 44 vCPU-hours."]}}